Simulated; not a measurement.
{"formula": "C18H12CrF6", "space_group": "P-1", "property": "orbital make-up of the electronic states", "method": {"name": "r²SCAN+rVV10, with Löwdin's projections of the states", "program": "our DFT code", "known_error": "In our tests on 61 crystals, our DFT code and VASP agreed within 0.05 eV on a centre and 1 point on a share nine times in ten, but another choice of orbitals often changes a share by 10 to 60% of itself, and typically moves a centre by 0.1 eV, or by 0.3 for an early metal's d and 0.7 for a metal's p."}, "notes": ["Our DFT code projects the states on free atoms' orbitals, made orthogonal by Löwdin's method, and our own script averages over energy, so counts and shares are approximate.", "A shell's centre is the mean energy of the middle 80% of its filled states, over all its element's atoms, and its marks are the means around their 10% and 90% points. Its count includes its share of the bonds, so a formally empty shell has one too.", "Energies are from the valence-band top, and states are counted down to −12 eV. A shell may have gaps between its marks, so its centre is a mean and needn't be a level. Weight in a distant band can pull a mark far out, and the centre too.", "The shares of the highest filled and the lowest empty state are means over any states that are degenerate with them. Those within 0.3 eV can differ, since a flatter band nearby can outweigh that state."], "caution": "Some of these results are doubtful; see the notes after them.", "structure": {"cell": {"a": 6.278, "b": 7.287, "c": 8.809, "alpha": 96.24, "beta": 100.36, "gamma": 112.86}, "sites": [["Cr", "1a", 0, 0, 0], ["C", "2i", 0.0206, 0.1071, 0.2402], ["C", "2i", 0.0126, 0.2559, 0.1515], ["C", "2i", 0.1908, 0.0261, 0.2333], ["C", "2i", 0.1743, 0.3232, 0.0552], ["C", "2i", 0.3539, 0.0941, 0.138], ["C", "2i", 0.3451, 0.2422, 0.0483], ["C", "2i", 0.3536, 0.4506, 0.6035], ["C", "2i", 0.353, 0.5982, 0.5169], ["C", "2i", 0.5007, 0.3531, 0.5865], ["H", "2i", 0.1237, 0.6878, 0.8473], ["H", "2i", 0.1101, 0.9511, 0.6918], ["H", "2i", 0.1899, 0.9063, 0.2963], ["H", "2i", 0.16, 0.4292, -0.019], ["H", "2i", 0.479, 0.0268, 0.1288], ["H", "2i", 0.4615, 0.2874, 0.969], ["F", "2i", 0.2152, 0.4033, 0.7043], ["F", "2i", 0.2159, 0.6958, 0.5351], ["F", "2i", 0.5001, 0.2107, 0.6697]], "relaxed_in": "r²SCAN+rVV10", "starting_structure": "a measured one from the Crystallography Open Database"}, "values": {"filled_shells": {"Cr 3d": {"electrons_per_atom": 4.9, "centre_eV": -1.16, "lower_mark_eV": -4.9, "upper_mark_eV": 0.0}, "C 2p": {"electrons_per_atom": 2.3, "centre_eV": -6.6, "lower_mark_eV": -10.3, "upper_mark_eV": -3.4}, "H 1s": {"electrons_per_atom": 0.6, "centre_eV": -7.45, "lower_mark_eV": -10.0, "upper_mark_eV": -5.3}, "F 2p": {"electrons_per_atom": 4.4, "centre_eV": -8.67, "lower_mark_eV": -10.9, "upper_mark_eV": -6.2}}, "shares_within_0.3_eV_of_the_valence_band_top_percent": {"Cr 3d": 86, "H 1s": 6, "C 2p": 3, "the rest": 6}, "shares_within_0.3_eV_of_the_conduction_band_bottom_percent": {"C 2p": 33, "F 2p": 19, "H 1s": 4, "Cr 3d": 1, "the rest": 43}, "shares_of_the_highest_filled_state_percent": {"Cr 3d": 88, "H 1s": 4, "C 2p": 3, "the rest": 5}, "shares_of_the_lowest_empty_state_percent": {"C 2p": 30, "F 2p": 17, "H 1s": 5, "Cr 3d": 3, "the rest": 45}}, "ground_state": {"method": "r²SCAN+rVV10", "program": "our DFT code", "energy_above_hull_meV_per_atom": 395, "magnetic_order": "none"}, "notes_on_the_results": {"notes": ["What a shell has below the lowest energy that is counted, as in the 2s bands of N, O and F, is left out, so its count can be short. That limit may run through a band here, so the marks and centres of C 2p, H 1s and F 2p may depend on it.", "The rest of the states lies in shells that aren't named, such as most elements' outer s, or in no orbital, as between the atoms. At the conduction-band bottom it is so large that the named shells are a poor description. Most metals' empty p shells aren't projected on, so their neighbours' counts and shares take in part of that weight.", "The remaining notes are on the crystal's structure and ground state.", "Its volume ends 10% smaller than in the measured structure from which it began. The calculation leaves out thermal and zero-point expansion.", "In our tests on crystals of molecules, so narrow a gap in r²SCAN+rVV10 was typically 25 to 40% narrower than HSE06's."]}, "run_times": {"this_property": ["Our DFT code, r²SCAN+rVV10 single point with density of states (37 atoms, 60 k-points, 630-point k-mesh for the density of states): 77 s on 16 vCPUs (AMD EPYC)."]}}